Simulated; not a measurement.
{"formula": "La5SnTe4", "space_group": "I4/m", "property": "Mössbauer parameters", "of": {"nucleus": "119Sn"}, "method": {"name": "r²SCAN+rVV10", "program": "our DFT code", "known_error": "In our tests its isomer shifts missed 27 measured ones by 0.12 mm/s on average, and its splittings were typically a quarter off, and too large for tin(II)."}, "notes": ["The parameters are for atoms at rest. Velocities are for the γ ray of 23.87 keV. The splitting has the sign of eQVzz, for the excited level's tabulated quadrupole moment Q of −132 mb (Stone, IAEA, INDC(NDS)-0833, 2021).", "The isomer shift is against CaSnO₃ or SnO₂, from the density at the nucleus by a straight line that is fitted to the measured shifts of 27 sites. How well it ranks similar crystals hasn't been tested.", "Spin–orbit coupling is left out, which can move the gradients at and beside Sn and Te. In our tests it moved some heavy elements' by next to nothing, and Bi's in Bi₂Se₃ by over half."], "values": {"sites": {"Sn": {"isomer_shift_mm_per_s": 1.96, "quadrupole_splitting_mm_per_s": -0.29, "Vzz_1e21_V_per_m2": 3.55, "asymmetry": 0, "Vzz_axis": "along c (towards a neighbouring La)"}}}, "structure": {"cell": {"a": 10.274, "c": 6.477}, "sites": [["La", "2a", 0, 0, 0], ["La", "8h", 0.2058, 0.4004, 0], ["Sn", "2b", 0, 0, 0.5], ["Te", "8h", 0.0981, 0.6984, 0]], "relaxed_in": "r²SCAN+rVV10", "starting_structure": "a calculated one from the Open Quantum Materials Database"}, "ground_state": {"method": "r²SCAN+rVV10", "program": "our DFT code", "energy_above_hull_meV_per_atom": 0, "magnetic_order": "none"}, "repeats": [{"of": "a Mössbauer calculation", "report": ["Mössbauer parameters of ¹¹⁹Sn, by VASP in r²SCAN+rVV10, for the crystal at rest and without moments. Every atom is held where it was in our DFT code's calculation of the quadrupole splitting.", "Sn: quadrupole splitting −0.29 mm/s, from Vzz = +3.53 along c (towards a neighbouring La) and η = 0.", "Vzz is in 10²¹ V/m², and the splitting is for Q = −132 mb.", "Spin–orbit coupling is left out, which can move the gradients at and beside Sn and Te.", "By ABINIT in r²SCAN, with every atom held where it was in our DFT code's calculation, the isomer shift of ¹¹⁹Sn is +1.97 mm/s at Sn. ABINIT freezes the core electrons, so it has a straight-line calibration of its own, which misses 27 measured sites by 0.12 mm/s on average.", "ABINIT's shift is for our DFT code's structure, and comes from a line of its own, fitted to nearly the same measured crystals. It leaves out the dispersion correction. The number of sites follows from the structure, which the repeat holds, so it isn't checked."]}], "notes_on_the_results": {"notes": ["By Löwdin's projections, Sn's valence shell holds 1.39 s and 3.25 p electrons, of which the p orbital along the axis of Vzz holds 1.06 electrons, and the two across it 1.09 each on average. These counts move charge from anions to cations, so they compare only between sites with like neighbours, and to about 0.03 electron. In our tests an imbalance of under 0.2 electron followed the gradient poorly. In a few test crystals an s electron was worth about +3.6 mm/s of shift, and a p electron −0.4."]}, "run_times": {"this_property": ["Our DFT code, r²SCAN+rVV10 single point with electric field gradients, 2 runs (10 atoms): 18 s (640 k-points) and 31 s (1,215 k-points) on 16 vCPUs (AMD EPYC).", "Our DFT code, r²SCAN+rVV10 single point (10 atoms, 256 k-points): 17 s on 16 vCPUs (AMD EPYC).", "Together these used 18 vCPU-minutes."]}}